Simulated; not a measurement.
{"formula": "YVO4", "space_group": "I4_1/a", "property": "effective masses", "method": {"name": "r²SCAN without spin–orbit coupling or phonons, as the bare bands' conductivity masses, averaged over each edge's carriers at 300 K", "program": "The DFT code and BoltzTraP2 26.3.1"}, "notes": ["A carrier's mass is the harmonic mean over directions.", "The distance to the next band is the least at one k-point, among the states within 0.1 eV of the edge.", "The remaining notes are on the crystal's structure and ground state.", "A real form can lie above another if it is made at high pressure or temperature. DFT can also misrank two forms, as r²SCAN puts rutile above anatase, and hcp Co above bcc.", "In our tests on thirteen oxides of pentavalent V, the gap in r²SCAN was from 13% narrower than the measured one to 30% wider, and more often wider."], "caution": "Some of these results are doubtful; see the notes after them.", "values": {"electron_mass_mₑ": 3.8, "electron_masses_by_direction_mₑ": {"in the ab plane": 2.7, "along c": 21}, "electron_density_of_states_mass_mₑ": 4.9, "effective_density_of_conduction_states_at_300_K_per_cm3": 2.7e+20, "conduction_bottom_at": "Γ", "distance_to_the_next_conduction_band_eV": 0.0, "hole_mass_mₑ": 3.0, "hole_masses_by_direction_mₑ": {"in the ab plane": 2.3, "along c": 9.8}, "hole_density_of_states_mass_mₑ": 5.9, "effective_density_of_valence_states_at_300_K_per_cm3": 3.6e+20, "valence_top_at": "Γ", "distance_to_the_next_valence_band_eV": 0.0}, "structure": {"origin_choice": 2, "cell": {"a": 5.028, "c": 11.203}, "sites": [["Y", "4a", 0, 0.25, 0.125], ["V", "4b", 0, 0.25, 0.625], ["O", "16f", 0.1446, 0.0034, 0.2946]], "relaxed_in": "r²SCAN", "starting_structure": "a calculated one from the Open Quantum Materials Database"}, "ground_state": {"method": "r²SCAN", "program": "dft", "energy_above_hull_meV_per_atom": 23, "magnetic_order": "none"}, "notes_on_the_results": {"notes": ["Two bands meet at the valence top.", "The remaining notes are on the crystal's structure and ground state.", "The crystal's relaxation began in space group C2/c with 12 atoms in the primitive cell, and ended within 0.03 Å of the higher symmetry of space group I4_1/a.", "The crystal lies 23 meV per atom above another structure of this formula, a measured one (COD 9009764) in space group I4_1/amd."], "on_the_method": {"known_error": "We have no test on bands as narrow as its electrons' and holes', whose masses depend strongly on the functional, and whose real carriers often hop as small polarons."}}, "run_times": {"this_property": ["r²SCAN single point with band energies (12 atoms, 75 k-points, bands at 67 k-points): 5 s on 4 vCPUs (AMD EPYC).", "r²SCAN single point with band energies, 4 runs (12 atoms, 75 k-points): from 7 s (bands at 288 k-points) to 12 s (bands at 320 k-points) on 16 vCPUs, summing to 35 s.", "BoltzTraP2, band interpolation and Boltzmann transport (12 atoms, 8 bands, 586 irreducible k-points): 12 s on 4 vCPUs (AMD EPYC).", "Together these used 10 vCPU-minutes."]}}